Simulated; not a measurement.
{"formula": "HfRhPt2", "space_group": "P4/mmm", "property": "relaxed structure and formation energy", "method": {"name": "r²SCAN", "program": "our DFT code", "known_error": "On alloys and other crystals with few anions or none in our tests, it missed measured formation enthalpies by 0.05 eV per atom and volumes by 1.5% on average. Its competing phases and elements may have used any of our builds. Put on one zero, their energies agreed within 0.13 meV per atom in nine of ten, but about one magnetic run in fifty ended in another state."}, "notes": ["A learned potential took the relaxation's first steps, and DFT finished it. No distortion of lower symmetry was looked for, except any that an order of spins or orbitals brings, so the crystal may be unstable against one.", "The values with spin–orbit coupling rest on a further run, with no atom moved. All the others leave it out. In our tests on six compounds, our DFT code and VASP differed by 0.01 eV per atom on average in the coupling's effect on the formation energy.", "The hull is built from a list of measured and predicted phases of these elements, in the same method. Most of those were relaxed by a learned potential and then loosely by DFT, which in a few left the potential's cell as it was.", "In our tests the cohesive energies of 22 transition metals missed by 0.4 eV per atom on average, and a compound carries its elements' errors in proportion.", "The states at the Fermi level are averaged over about 0.1 eV.", "The formation energy is relative to hcp Hf, fcc Rh and fcc Pt.", "Our list of phases has no other structure of this formula, so none was compared."], "values": {"formation_energy_eV_per_atom": -1.076, "energy_above_hull_meV_per_atom": 0, "cohesive_energy_eV_per_atom": 6.87, "band_gap_eV": 0.0, "states_at_fermi_level_per_eV_per_atom": 0.72, "unenhanced_sommerfeld_coefficient_mJ_per_K2_per_mol_of_atoms": 1.69, "density_g_per_cm3": 17.81, "volume_Å3_per_atom": 15.65, "magnetic_order": "none", "formation_energy_with_spin_orbit_eV_per_atom": -1.064, "band_gap_with_spin_orbit_eV": 0.0, "states_at_fermi_level_with_spin_orbit_per_eV_per_atom": 0.72, "dimensions_of_bonding": 3, "is_polar": false, "nearest_neighbours_Å": {"Hf–Rh": 2.79, "Pt–Pt": 2.79}, "neighbours": {"Hf": "4 Rh at 2.79 Å and 8 Pt at 2.82 Å [cuboctahedron]", "Rh": "4 Hf at 2.79 Å and 8 Pt at 2.82 Å [cuboctahedron]", "Pt": "4 Pt at 2.79 Å, 4 Hf at 2.82 Å and 4 Rh at 2.82 Å [cuboctahedron]"}, "shortest_distances_of_other_pairs_Å": {"Hf–Hf": 3.94, "Rh–Rh": 3.94}, "lowest_mixture_of_other_formulas": [{"formula": "Hf2Rh3Pt3", "space_group": "Pmmm", "share_of_atoms": 0.5, "formation_energy_eV_per_atom": -1.017, "structure_is_from": "Alexandria"}, {"formula": "Hf2RhPt5", "space_group": "Pbam", "share_of_atoms": 0.5, "formation_energy_eV_per_atom": -1.122, "structure_is_from": "Alexandria"}], "energy_above_that_mixture_meV_per_atom": -7}, "structure": {"cell": {"a": 3.939, "c": 4.035}, "sites": [["Hf", "1a", 0, 0, 0], ["Rh", "1c", 0.5, 0.5, 0], ["Pt", "2e", 0, 0.5, 0.5]], "relaxed_in": "r²SCAN", "before_relaxation": {"source": "a calculated one from the Alexandria database", "space_group": "P4/mmm", "cell": {"a": 3.966, "c": 4.063}, "sites": [["Hf", "1a", 0, 0, 0], ["Rh", "1c", 0.5, 0.5, 0], ["Pt", "2e", 0, 0.5, 0.5]]}}, "notes_on_the_results": {"notes": ["The relaxed crystal is itself among the listed phases, one from OQMD.", "No lower state came from starting with parallel or opposed spins."]}, "run_times": {"relaxation_and_ground_state": ["The learned potential PET-MAD, first guess at the structure, which DFT may not use (4 atoms): 18 s on 4 vCPUs (Intel Xeon).", "Our DFT code, r²SCAN single point, 11 runs: from 7 s (4 atoms, 490 k-points, light settings) to 22 s (8 atoms, 250 k-points, spin-polarised, light settings) on 4 vCPUs (Intel Xeon), summing to 2.4 min.", "Our DFT code, r²SCAN relaxation (4 atoms, 588 k-points, 5 steps): 13 s on 4 vCPUs (Intel Xeon).", "Our DFT code, r²SCAN relaxation (4 atoms, 3,168 k-points, 5 steps): 10 s on 16 vCPUs (AMD EPYC).", "Our DFT code, r²SCAN single point with band energies (4 atoms, 686 k-points, bands at 307 k-points): 26 s on 4 vCPUs (Intel Xeon).", "Our DFT code, r²SCAN single point with density of states (4 atoms, 2,662 k-points): 35 s on 4 vCPUs (Intel Xeon).", "Our DFT code, r²SCAN+SOC single point with density of states (4 atoms, 2,662 k-points): 23 s on 16 vCPUs (AMD EPYC).", "Together these used 25 vCPU-minutes."]}}